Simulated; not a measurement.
{"formula": "CuSbSe2", "space_group": "Pm", "property": "plasma frequency and Fermi velocity", "method": {"name": "r²SCAN+rVV10", "program": "The DFT code and BoltzTraP2 26.3.1", "known_error": "In our tests on 28 metals, its plasma frequencies missed the measured ones by 13% in the median and were mostly too high, most of all in the magnets Fe and FeSn, at 1.7 and 2.6 times the measured."}, "notes": ["BoltzTraP2 interpolated the bands from 4285 irreducible k-points. The sums over the Fermi surface are at 300 K, without spin–orbit coupling. The plasma frequency is Drude's, unscreened. All electrons are taken to have one mean free path λ, which isn't calculated. Correlations that make electrons heavier are left out.", "The remaining notes are on the crystal's structure and ground state.", "r²SCAN+rVV10 puts Cu's and Ag's filled d levels too high, so such a compound's gap is typically 0.6 to 1.1 eV too narrow, and can close."], "caution": "Some of these results are doubtful; see the notes after them.", "values": {"plasma_frequency_eV": 0.41, "rms_fermi_velocity_1e5_m_per_s": 2.91, "resistivity_times_mean_free_path_1e-16_ohm_m2": null, "lowest_plasma_frequency_eV": 0.27, "highest_plasma_frequency_eV": 0.5, "resistivity_times_mean_free_path_along_best_axis_1e-16_ohm_m2": 663, "resistivity_times_mean_free_path_along_worst_axis_1e-16_ohm_m2": null}, "structure": {"cell": {"a": 4.221, "b": 4.059, "c": 5.933, "beta": 99.76}, "sites": [["Cu", "1a", 0, 0, 0], ["Sb", "1b", 0.3114, 0.5, 0.5422], ["Se", "1a", 0.7413, 0, 0.6155], ["Se", "1b", 0.2593, 0.5, 0.1094]], "relaxed_in": "r²SCAN+rVV10", "starting_structure": "a calculated one from the Alexandria database"}, "ground_state": {"method": "r²SCAN+rVV10", "program": "dft", "energy_above_hull_meV_per_atom": 90, "magnetic_order": "none"}, "notes_on_the_results": {"notes": ["The plasma frequency is 0.50 eV along b, 0.42 at 18° from the normal to the bc plane and 0.27 at 18° from c, with a root mean square of 0.41. On their own k-mesh, these sums have 0.019 states per eV and atom at the Fermi level.", "The resistivity times λ is 663 × 10⁻¹⁶ Ω m² along b, 959 at 21° from [101] and 2400 along [10−1], with a harmonic mean of 1000. A product of over 999 isn't given as a value, since it is only rough, and the k-mesh's noise can make it far too low.", "In this method it has few carriers, whose number rests on a slight overlap of the bands, so these figures are only rough.", "The remaining notes are on the crystal's structure and ground state.", "The crystal lies 90 meV per atom above another structure of this formula, one from the Materials Project in space group Pnma."]}, "run_times": {"this_property": ["r²SCAN+rVV10 single point with band energies (4 atoms, 420 k-points, bands at 203 k-points): 20 s on 4 vCPUs (AMD EPYC).", "r²SCAN+rVV10 single point with band energies, 7 runs (4 atoms, 420 k-points): from 9 s (bands at 320 k-points) to 33 s (bands at 2,142 k-points) on 16 vCPUs, summing to 2.1 min.", "BoltzTraP2, band interpolation and Boltzmann transport, 3 runs (4 atoms, 3 bands): from 4 s (203 irreducible k-points) to 12 s (1,528 irreducible k-points) on 4 vCPUs (AMD EPYC), summing to 21 s.", "BoltzTraP2, band interpolation and Boltzmann transport (4 atoms, 3 bands, 4,285 irreducible k-points): 51 s on 32 vCPUs (AMD EPYC).", "Together these used 64 vCPU-minutes."]}}